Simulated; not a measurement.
{"formula": "Rh2Si", "space_group": "Pnma", "property": "vacancy", "of": {"defect": "Rh vacancy", "site": ["Rh", "4c", 0.0269, 0.25, 0.1962], "charge": 0}, "method": {"name": "r²SCAN supercell, relaxed in a fixed cell", "program": "dft", "known_error": "In 25 pure metals the vacancy's energy was 0.3 eV from the measured one on average and up to 1.1 eV off; no alloy or metallic compound was checked, and of magnetic compounds only two oxides, whose O vacancies were 0.3 and 0.9 eV too high."}, "notes": ["It is in a supercell of 72 atoms that repeats every 10.0 Å.", "In the compound the chemical potential of Rh is at most its element's, and wherever it is lower, the vacancy costs less by as much.", "An element's sites are numbered in the order in which the structure lists them."], "values": {"formation_energy_with_its_atom_put_in_its_element_eV": 1.45, "the_same_with_no_atom_moved_eV": 1.56, "element_as": "fcc Rh (space group Fm-3m)", "change_of_net_moment_muB": 0.0}, "structure": {"cell": {"a": 5.455, "b": 3.922, "c": 7.364}, "sites": [["Rh", "4c", 0.0269, 0.25, 0.1962], ["Rh", "4c", 0.1588, 0.25, 0.5697], ["Si", "4c", 0.2233, 0.25, 0.8935]], "relaxed_in": "r²SCAN", "starting_structure": "a calculated one from the Materials Project"}, "ground_state": {"method": "r²SCAN", "program": "dft", "energy_above_hull_meV_per_atom": 0, "magnetic_order": "none"}, "notes_on_the_results": {"notes": ["Of the sites that DFT relaxed, the cheapest is Rh1.", "Relaxing moves the nearest atoms: 5 Si by 0.01 Å outwards on average; 8 Rh by 0.03 Å inwards on average.", "A learned potential (PET-OMat) gave DFT its first guesses, and found no other low minimum by pushing the atoms around this vacancy. Also relaxed: Rh2, 0.05 eV higher (its largest move is Rh's 0.14 Å)."]}, "run_times": {"this_property": ["The learned potential PET-OMat, relaxations of a supercell with a vacancy (71 atoms, 2 defect positions): 32 s on 16 vCPUs (AMD EPYC).", "r²SCAN relaxation in a fixed cell, 3 runs (18 k-points, 4 steps): from 66 s to 91 s (both of those: 71 atoms) on 16 vCPUs (AMD EPYC), summing to 4.0 min.", "r²SCAN single point, 9 runs: from 41 s (12 atoms, 1,080 k-points) to 6.4 min (71 atoms, 180 k-points) on 16 vCPUs (AMD EPYC), summing to 22 min.", "r²SCAN single point (12 atoms, 108 k-points): 22 s on 4 vCPUs (AMD EPYC).", "Together these used 7.2 vCPU-hours.", "Its runs, timed or not, include those on the perfect crystal, but not any shared ones behind its element's energy."]}}